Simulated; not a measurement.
{"formula": "BaPbO3", "space_group": "Imma", "property": "orbital make-up of the electronic states", "method": {"name": "r²SCAN, with Löwdin's projections of the states", "program": "our DFT code", "known_error": "In our tests on 61 crystals, our DFT code and VASP agreed within 0.05 eV on a centre and 1 point on a share nine times in ten, but another choice of orbitals often changes a share by 10 to 60% of itself, and typically moves a centre by 0.1 eV, or by 0.3 for an early metal's d and 0.7 for a metal's p."}, "notes": ["Our DFT code projects the states on free atoms' orbitals, made orthogonal by Löwdin's method, and our own script averages over energy, so counts and shares are approximate.", "A shell's centre is the mean energy of the middle 80% of its filled states, over all its element's atoms, and its marks are the means around their 10% and 90% points. Its count includes its share of the bonds, so a formally empty shell has one too.", "What a shell has below the lowest energy that is counted, as in the 2s bands of N, O and F, is left out, so its count can be short.", "Energies are from the valence-band top, and states are counted down to −12 eV, or −17 for Ba 5p and Pb 6s. A shell may have gaps between its marks, so its centre is a mean and needn't be a level. Weight in a distant band can pull a mark far out, and the centre too.", "The shares of the highest filled and the lowest empty state are means over any states that are degenerate with them. Those within 0.3 eV can differ, since a flatter band nearby can outweigh that state.", "The rest of the states lies in shells that aren't named, such as most elements' outer s, or in no orbital, as between the atoms. Most metals' empty p shells aren't projected on, so their neighbours' counts and shares take in part of that weight.", "The empty d shell of Ba is projected on for the shares, and not for the counts.", "The d shell of Ba is wide enough to take in part of the neighbours' states, so its weight in the filled states can be too high.", "These states are calculated without spin–orbit coupling, which would split Ba 5p and Pb 6p."], "caution": "The crystal's structure or ground state is in some doubt; see the notes after the results.", "values": {"filled_shells": {"Ba 5p": {"electrons_per_atom": 5.9, "centre_eV": -10.36, "lower_mark_eV": -10.5, "upper_mark_eV": -9.7}, "Pb 6s": {"electrons_per_atom": 0.9, "centre_eV": -6.82, "lower_mark_eV": -9.1, "upper_mark_eV": -4.1}, "Pb 6p": {"electrons_per_atom": 0.9, "centre_eV": -3.12, "lower_mark_eV": -6.2, "upper_mark_eV": -1.5}, "O 2p": {"electrons_per_atom": 5.1, "centre_eV": -1.41, "lower_mark_eV": -4.4, "upper_mark_eV": -0.4}}, "shares_within_0.3_eV_of_the_valence_band_top_percent": {"O 2p": 95, "Ba 5d": 1, "the rest": 4}, "shares_within_0.3_eV_of_the_conduction_band_bottom_percent": {"O 2p": 64, "Pb 6s": 22, "Ba 5d": 3, "Pb 6p": 1, "the rest": 10}, "shares_of_the_highest_filled_state_percent": {"O 2p": 94, "the rest": 6}, "shares_of_the_lowest_empty_state_percent": {"O 2p": 71, "Pb 6s": 16, "Ba 5d": 3, "the rest": 10}}, "structure": {"cell": {"a": 6.046, "b": 8.536, "c": 6.118}, "sites": [["Ba", "4e", 0, 0.25, 0.4953], ["Pb", "4a", 0, 0, 0], ["O", "4e", 0, 0.25, 0.9352], ["O", "8g", 0.25, 0.0361, 0.25]], "relaxed_in": "r²SCAN", "starting_structure": "a calculated one from the Materials Project"}, "ground_state": {"method": "r²SCAN", "program": "our DFT code", "energy_above_hull_meV_per_atom": 0, "magnetic_order": "none"}, "notes_on_the_results": {"notes": ["The highest energy at which Ba 5p holds most of the states is −10.17 eV, and the next band begins 1.20 eV above that.", "The remaining notes are on the crystal's structure and ground state.", "The crystal's relaxation began in space group C2/m with 10 atoms in the primitive cell, and ended within 0.03 Å of the higher symmetry of space group Imma.", "In r²SCAN, a gap as narrow as this crystal's is often half the real one, or less."]}, "run_times": {"this_property": ["Our DFT code, r²SCAN single point with density of states, 2 runs (10 atoms, 252 k-points, 1,573-point k-mesh for the density of states): 23 to 25 s each on 16 vCPUs (AMD EPYC).", "Of these, the runs added for the analysis of the shells (methods run: r²SCAN) used 6.1 vCPU-minutes.", "Of these, the runs added for the analysis of the band edges (methods run: r²SCAN) used 6.7 vCPU-minutes.", "A calculation may also rest on runs that weren't added for it."]}}